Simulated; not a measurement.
{"material": "amorphous SiO₂/largely crystalline HfO₂ with an oxide layer of 75% Po and 25% In", "family": "dipole layers between amorphous silica and largely crystalline hafnia", "design": {"dopant": "Po", "codopant": "In", "share": 25}, "added_cations_1e14_per_cm2": {"In": 1.81, "Po": 5.44}, "method": "Learned potentials made this structure. NEP89 quenched the two films, and PET-MAD relaxed them, and then, with every mass set to 25 u, melted the middle of the stack at 5000 K, held it at 3200 K for 4.5 ps, cooled it to 1400 K in 9 ps and then to 100 K, and relaxed it. r²SCAN at 500 eV (PAW, Γ point, dipole correction) then relaxed it for up to 12 steps, towards 0.12 eV/Å. Atoms tagged 0 stayed where the potentials put them, and those tagged 2 moved as one body. The undoped stacks' and crystalline oxides' values were calculated beforehand in the DFT code, with the same PAW files. A threshold shift is the vacuum step of a blank, which is the same stack with a layer of HfO₂, less this stack's.", "check_against_measurements": "This method missed its check: for six elements, differences between mean shifts were 0.32 V off, where 0.25 was allowed and predicting no change gives 0.44. That supports a large change's direction, and not its size. The other quantities are unchecked. No measured shift was compared for In. No measured shift was compared for Po.", "limits": "There is no silicon channel, gate metal or fixed charge, and the layer was put at the interface by hand. The potentials have no explicit long-range electrostatics. PET-MAD's energies favour large dipoles more than r²SCAN's do, so it probably exaggerates differences between layers. The slab's free faces can set its gap. The melt's height is fixed by an assumed volume for each oxide, which the added thickness mostly repeats.", "note": "This is one small glass. Its step scatters from glass to glass by 0.6 to 1.2 V, depending on the layer, so only the mean of many is a prediction. A state's shares are as the DFT code divides it among the atoms, and another division would give other shares.", "zero_of_the_shifts": "The blank only adds HfO₂ to HfO₂, which should shift nothing, yet its vacuum step lies 0.26 ± 0.05 V from that of the stack with no layer, for an unknown cause. So the zero of these shifts is unsure by about that much, and those from the blank were mostly more negative than the measured ones.", "threshold_shift_of_all_cells_V": {"mean": -0.716, "standard_error": 0.068, "cells": 125, "mean_from_the_stack_with_no_layer": -0.455}, "r2SCAN": {"vacuum_step_hafnia_less_silica_eV": -1.882, "slab_gap_eV": 3.67, "highest_filled_state_shares": {"O": 0.92, "Si": 0.0, "Hf": 0.04, "Po": 0.04, "In": 0.0}, "lowest_empty_state_shares": {"O": 0.48, "Si": 0.02, "Hf": 0.04, "Po": 0.44, "In": 0.02}, "threshold_shift_V": 0.464, "largest_force_left_eV_per_angstrom": 0.092, "dopants": {"In": {"effective_coordination_number": 5.46, "oxygen_bond_angstrom": 2.17, "share_of_its_oxygens_on_Si": 0.27, "share_of_its_oxygens_on_Hf": 0.82}, "Po": {"effective_coordination_number": 4.31, "oxygen_bond_angstrom": 2.137, "share_of_its_oxygens_on_Si": 0.5, "share_of_its_oxygens_on_Hf": 0.65}}, "Si_O_Si_bridges": 39, "oxygens_on_one_Si": 18, "O_O_bonds": 0}, "structure_from_the_learned_potentials": {"cell_angstrom": [10.5, 10.5, 30.0], "elements": "O O O O O O Si O O O O O Si Si O O Si O O Si O O Si Si O O O Si O Si Si O O O O O Si O O O Si O O Si Si Si O Si Si Si Si Si O O Si Si O O O O O Si O O Si O O O O O O O Hf O Hf Hf O Hf Hf Hf O Hf O O O O O O O Hf Hf O Hf Hf O O O O Hf O O O Hf O O O O Hf O O O O O Hf O O O Hf Hf Hf O Hf O O O Hf Hf O O O O O O O O O O Hf Hf O O O Hf O O Po In O O O O Po O In O O Po O O Po O O O O Po O Po", "tags": "11011101000011110100001111110101011001101010001011111001111110011000000121112121222212212121211121221121211211122111211112222122112212222121112211111111111111111111111", "positions_angstrom": [[8.595, 4.054, 12.581], [4.498, 6.258, 11.547], [5.738, 10.232, 6.507], [3.312, 2.958, 19.422], [2.605, 5.317, 14.094], [4.941, 2.348, 9.828], [6.43, 6.566, 7.735], [1.173, 5.674, 11.876], [1.25, 0.537, 7.62], [0.655, 1.933, 5.5], [3.642, 8.702, 6.945], [6.142, 5.999, 9.257], [6.992, 9.892, 17.34], [5.156, 6.912, 10.209], [10.052, 1.369, 9.313], [5.88, 7.892, 13.421], [0.728, 7.141, 8.136], [2.282, 1.97, 9.6], [9.621, 7.134, 5.59], [8.644, 1.46, 8.474], [10.139, 5.967, 7.894], [3.02, 0.403, 5.827], [5.597, 4.652, 14.981], [0.332, 0.59, 13.367], [7.571, 0.483, 16.298], [9.631, 1.558, 12.867], [7.989, 8.953, 12.374], [1.187, 5.046, 13.368], [0.461, 9.756, 5.394], [6.847, 7.832, 12.119], [0.999, 1.764, 8.657], [6.522, 3.97, 11.069], [2.16, 6.698, 7.484], [0.862, 7.306, 9.745], [6.85, 0.035, 18.829], [4.944, 6.432, 7.021], [1.363, 0.512, 6.004], [7.617, 2.284, 9.454], [10.122, 9.698, 13.836], [7.773, 0.113, 8.248], [3.76, 1.272, 9.669], [8.379, 9.39, 6.078], [6.421, 1.374, 11.775], [7.14, 9.61, 7.135], [4.124, 10.233, 6.884], [3.674, 7.267, 7.656], [10.209, 7.728, 12.143], [10.28, 2.947, 6.484], [1.016, 7.199, 11.345], [9.282, 8.456, 13.226], [3.074, 0.197, 12.336], [7.176, 4.782, 12.281], [0.723, 3.492, 13.149], [0.056, 8.493, 7.541], [9.87, 8.713, 6.088], [6.41, 2.443, 10.548], [3.791, 9.544, 13.222], [2.317, 8.029, 11.824], [8.055, 8.603, 17.381], [8.74, 7.653, 14.528], [1.47, 0.345, 12.24], [9.252, 5.818, 6.537], [8.962, 2.128, 7.022], [6.032, 8.178, 10.762], [9.632, 3.111, 13.365], [9.746, 4.379, 5.894], [3.961, 7.389, 9.251], [6.796, 8.162, 7.798], [7.65, 5.815, 6.943], [4.055, 0.388, 8.378], [0.745, 3.134, 7.8], [3.705, 0.201, 10.871], [5.314, 6.659, 23.075], [9.239, 2.838, 17.343], [10.338, 9.746, 20.685], [6.972, 5.276, 20.449], [5.313, 2.775, 24.549], [6.895, 9.908, 20.764], [3.563, 4.071, 24.179], [10.404, 4.599, 20.682], [1.814, 2.776, 24.551], [7.065, 9.322, 24.176], [0.064, 0.293, 22.79], [7.063, 2.822, 22.594], [2.234, 9.058, 15.907], [5.316, 8.028, 24.546], [5.313, 10.468, 24.601], [4.385, 0.73, 15.616], [3.562, 2.821, 22.594], [3.742, 9.908, 17.041], [3.564, 9.322, 24.176], [5.623, 9.16, 16.864], [7.061, 4.072, 24.179], [9.118, 7.278, 18.933], [3.006, 8.551, 18.517], [0.245, 2.751, 19.73], [3.564, 0.294, 22.787], [5.257, 6.205, 21.037], [8.812, 6.658, 23.077], [0.067, 8.072, 22.59], [6.052, 4.819, 13.454], [3.313, 5.554, 18.349], [0.064, 9.319, 24.178], [1.819, 4.606, 21.045], [3.565, 5.544, 22.79], [6.956, 4.607, 15.886], [7.295, 6.341, 18.871], [1.813, 6.658, 23.074], [0.203, 8.187, 17.598], [5.238, 8.938, 20.594], [2.65, 6.964, 20.52], [8.814, 8.027, 24.548], [8.813, 10.468, 24.606], [3.327, 8.902, 20.494], [8.507, 8.804, 20.175], [1.969, 0.738, 17.209], [0.064, 2.819, 22.597], [7.544, 2.55, 16.2], [1.686, 7.007, 18.573], [3.646, 4.958, 20.294], [10.386, 0.266, 18.906], [5.315, 1.408, 23.076], [3.565, 8.071, 22.592], [1.813, 5.217, 24.602], [5.313, 5.218, 24.603], [5.143, 2.049, 19.277], [1.813, 1.408, 23.078], [8.815, 2.777, 24.551], [9.265, 3.169, 14.95], [0.426, 8.028, 19.949], [8.81, 5.218, 24.605], [7.062, 5.544, 22.789], [5.502, 3.929, 20.072], [7.067, 8.072, 22.591], [1.813, 8.026, 24.545], [7.066, 0.296, 22.788], [1.814, 10.467, 24.604], [3.181, 5.17, 16.292], [0.062, 4.072, 24.18], [8.476, 3.773, 20.297], [1.506, 6.188, 16.63], [8.792, 0.686, 21.092], [8.816, 1.409, 23.08], [0.061, 5.544, 22.791], [3.952, 0.446, 18.786], [8.888, 2.007, 19.194], [1.881, 1.474, 19.166], [4.409, 3.631, 15.447], [1.856, 10.434, 20.795], [6.575, 2.364, 14.414], [5.672, 1.157, 20.972], [0.486, 9.908, 16.499], [0.013, 5.566, 14.395], [2.861, 2.049, 15.162], [1.066, 1.061, 14.718], [8.895, 6.2, 20.974], [5.729, 0.724, 13.693], [7.501, 6.342, 11.949], [0.065, 5.658, 18.969], [10.445, 4.669, 16.273], [3.758, 1.525, 13.139], [4.852, 6.061, 15.477], [1.905, 3.572, 16.211], [6.419, 2.532, 17.827], [3.798, 7.381, 13.195], [9.014, 6.246, 16.911], [7.426, 7.033, 16.003]]}, "structure_after_r2SCAN": {"cell_angstrom": [10.5, 10.5, 30.0], "elements": "O O O O O O Si O O O O O Si Si O O Si O O Si O O Si Si O O O Si O Si Si O O O O O Si O O O Si O O Si Si Si O Si Si Si Si Si O O Si Si O O O O O Si O O Si O O O O O O O Hf O Hf Hf O Hf Hf Hf O Hf O O O O O O O Hf Hf O Hf Hf O O O O Hf O O O Hf O O O O Hf O O O O O Hf O O O Hf Hf Hf O Hf O O O Hf Hf O O O O O O O O O O Hf Hf O O O Hf O O Po In O O O O Po O In O O Po O O Po O O O O Po O Po", "tags": "11011101000011110100001111110101011001101010001011111001111110011000000121112121222212212121211121221121211211122111211112222122112212222121112211111111111111111111111", "positions_angstrom": [[8.885, 4.016, 12.457], [4.587, 6.255, 11.553], [5.738, 10.232, 6.507], [3.981, 3.003, 19.422], [3.027, 5.204, 13.979], [4.958, 2.396, 9.829], [6.43, 6.566, 7.735], [1.485, 5.67, 11.801], [1.25, 0.537, 7.62], [0.655, 1.933, 5.5], [3.642, 8.702, 6.945], [6.142, 5.999, 9.257], [7.669, 9.931, 17.368], [5.186, 6.933, 10.204], [10.052, 1.367, 9.317], [6.034, 7.803, 13.389], [0.728, 7.141, 8.136], [2.291, 1.96, 9.599], [9.621, 7.134, 5.59], [8.644, 1.46, 8.474], [10.139, 5.967, 7.894], [3.02, 0.403, 5.827], [6.035, 4.644, 14.988], [0.539, 0.52, 13.463], [8.369, 0.526, 16.406], [9.887, 1.537, 12.946], [8.16, 8.885, 12.41], [1.579, 5.015, 13.278], [0.461, 9.756, 5.394], [7.005, 7.774, 12.096], [0.999, 1.764, 8.657], [6.668, 3.989, 11.038], [2.16, 6.698, 7.484], [0.907, 7.326, 9.748], [7.502, 0.088, 18.849], [4.944, 6.432, 7.021], [1.363, 0.512, 6.004], [7.617, 2.327, 9.38], [10.288, 9.636, 13.901], [7.773, 0.113, 8.248], [3.788, 1.299, 9.656], [8.379, 9.39, 6.078], [6.546, 1.407, 11.71], [7.14, 9.61, 7.135], [4.124, 10.233, 6.884], [3.674, 7.267, 7.656], [10.395, 7.648, 12.212], [10.28, 2.947, 6.484], [1.191, 7.202, 11.335], [9.451, 8.377, 13.28], [3.28, 0.193, 12.361], [7.45, 4.749, 12.203], [1.028, 3.486, 13.054], [0.056, 8.493, 7.541], [9.87, 8.713, 6.088], [6.452, 2.486, 10.496], [4.055, 9.538, 13.18], [2.472, 8.059, 11.823], [8.643, 8.596, 17.43], [8.855, 7.535, 14.544], [1.671, 0.283, 12.338], [9.252, 5.818, 6.537], [8.962, 2.128, 7.022], [6.137, 8.152, 10.768], [9.942, 3.128, 13.29], [9.746, 4.379, 5.894], [3.961, 7.389, 9.251], [6.796, 8.162, 7.798], [7.65, 5.815, 6.943], [4.055, 0.388, 8.378], [0.745, 3.134, 7.8], [3.818, 0.242, 10.866], [6.004, 6.685, 23.052], [9.751, 2.994, 17.318], [11.023, 9.786, 20.657], [7.634, 5.293, 20.444], [6.003, 2.801, 24.526], [7.58, 9.933, 20.773], [4.253, 4.097, 24.156], [11.077, 4.61, 20.656], [2.504, 2.802, 24.528], [7.755, 9.348, 24.153], [0.754, 0.318, 22.767], [7.753, 2.847, 22.571], [2.79, 9.078, 15.959], [6.006, 8.053, 24.524], [6.003, 10.493, 24.578], [4.841, 0.725, 15.522], [4.252, 2.846, 22.571], [4.341, 9.936, 17.029], [4.254, 9.347, 24.153], [6.273, 9.287, 16.822], [7.751, 4.097, 24.156], [9.771, 7.305, 18.931], [3.653, 8.588, 18.508], [0.911, 2.775, 19.664], [4.254, 0.319, 22.764], [5.937, 6.236, 21.016], [9.502, 6.683, 23.054], [0.757, 8.098, 22.567], [6.425, 4.725, 13.452], [3.914, 5.544, 18.329], [0.754, 9.345, 24.155], [2.482, 4.64, 21.039], [4.255, 5.57, 22.766], [7.42, 4.645, 15.872], [7.91, 6.367, 18.842], [2.503, 6.683, 23.051], [0.781, 8.145, 17.61], [5.914, 8.973, 20.554], [3.344, 6.98, 20.488], [9.504, 8.052, 24.524], [9.503, 10.494, 24.583], [4.008, 8.917, 20.495], [9.189, 8.838, 20.174], [2.566, 0.806, 17.156], [0.754, 2.845, 22.574], [8.083, 2.546, 16.129], [2.326, 7.029, 18.55], [4.306, 4.985, 20.287], [11.068, 0.255, 18.848], [6.005, 1.434, 23.053], [4.255, 8.096, 22.569], [2.503, 5.243, 24.579], [6.003, 5.243, 24.58], [5.807, 2.081, 19.277], [2.503, 1.433, 23.055], [9.505, 2.802, 24.528], [9.654, 3.304, 14.882], [1.11, 8.062, 19.952], [9.5, 5.243, 24.582], [7.752, 5.569, 22.766], [6.178, 3.952, 20.058], [7.757, 8.098, 22.568], [2.503, 8.052, 24.522], [7.756, 0.321, 22.765], [2.504, 10.493, 24.581], [3.67, 5.097, 16.321], [0.752, 4.097, 24.157], [9.131, 3.78, 20.236], [2.073, 6.208, 16.598], [9.475, 0.744, 21.041], [9.506, 1.435, 23.056], [0.751, 5.57, 22.768], [4.582, 0.512, 18.734], [9.545, 2.051, 19.126], [2.561, 1.52, 19.135], [4.904, 3.575, 15.472], [2.539, 10.482, 20.777], [7.05, 2.193, 14.42], [6.344, 1.178, 20.964], [1.046, 9.915, 16.59], [0.489, 5.642, 14.332], [3.208, 1.99, 15.178], [1.325, 1.005, 14.795], [9.567, 6.211, 20.945], [6.002, 0.712, 13.606], [7.709, 6.316, 11.87], [0.727, 5.676, 18.958], [10.931, 4.744, 16.201], [3.979, 1.523, 13.158], [5.288, 6.04, 15.489], [2.353, 3.552, 16.211], [7.002, 2.542, 17.779], [3.957, 7.38, 13.177], [9.558, 6.243, 16.913], [7.826, 6.946, 16.236]]}, "run_times": ["melt and quench of 2 cells with the learned potential PET-MAD, 64 runs (167 atoms): 2,156 to 4,934 s each on 4 vCPUs (AMD EPYC, Intel Xeon).", "r²SCAN relaxation, 125 runs (167 atoms): 555 to 2,486 s each on 16 vCPUs (AMD EPYC, Intel Xeon).", "HSE06 single point, 4 runs (167 atoms): 668 to 1,699 s each on 16 vCPUs (AMD EPYC, Intel Xeon)."]}